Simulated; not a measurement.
{"formula": "Ra3In2MoO9", "space_group": "P-3m1", "property": "electric field gradients and quadrupole couplings", "method": {"name": "r²SCAN", "program": "dft", "known_error": "In our tests on 74 crystals, 83 quadrupole couplings of various elements lay typically 10% from the measured ones, and within 25% four times in five, though small ones can be far off."}, "notes": ["The gradients are for atoms at rest. Vzz is the tensor's principal value of largest size. A coupling is the size of eQVzz/h, for the isotope's tabulated quadrupole moment Q (Stone, IAEA, INDC(NDS)-0833, 2021). A site's number counts its element's sites in the structure's order.", "Spin–orbit coupling is left out, which can move the gradients at and beside In. In our tests it moved some heavy elements' by next to nothing, and Bi's in Bi₂Se₃ by over half.", "We haven't compared a gradient at Ra1 and Ra2 with measurement, so the known error doesn't cover it.", "The remaining notes are on the crystal's structure and ground state.", "Nearly all the compounds of Ra from which the hull is built are copies of like elements' compounds, so a missing competing phase is likelier than usual.", "The gap in r²SCAN is typically 20 to 30% too narrow, by our tests."], "values": {"sites": {"Ra1": {"Vzz_1e21_V_per_m2": 11.8, "asymmetry": 0.0}, "Ra2": {"Vzz_1e21_V_per_m2": -5.69, "asymmetry": 0.0}, "In": {"Vzz_1e21_V_per_m2": 2.49, "asymmetry": 0.0, "Vzz_axis": "along c", "isotope": "115In", "quadrupole_coupling_size_MHz": 46.5, "highest_NQR_line_MHz": 7.74}, "Mo": {"Vzz_1e21_V_per_m2": 2.03, "asymmetry": 0.0, "isotope": "95Mo", "quadrupole_coupling_size_MHz": 1.08, "highest_NQR_line_MHz": 0.324}, "O1": {"Vzz_1e21_V_per_m2": 8.83, "asymmetry": 0.01, "isotope": "17O", "quadrupole_coupling_size_MHz": 5.47, "highest_NQR_line_MHz": 1.64}, "O2": {"Vzz_1e21_V_per_m2": 4.27, "asymmetry": 0.04, "isotope": "17O", "quadrupole_coupling_size_MHz": 2.64, "highest_NQR_line_MHz": 0.793}}}, "structure": {"cell": {"a": 5.958, "c": 7.288}, "sites": [["Ra", "1a", 0, 0, 0], ["Ra", "2d", "1/3", "2/3", 0.3203], ["In", "2d", "1/3", "2/3", 0.8352], ["Mo", "1b", 0, 0, 0.5], ["O", "3e", 0.5, 0, 0], ["O", "6i", 0.1542, 0.8458, 0.6511]], "relaxed_in": "r²SCAN", "starting_structure": "a guess, made by putting other elements into another crystal's structure, with its cell estimated from like compounds, by learned potentials and a fit to DFT's volumes"}, "ground_state": {"method": "r²SCAN", "program": "dft", "energy_above_hull_meV_per_atom": 0, "magnetic_order": "none"}, "notes_on_the_results": {"notes": ["By Löwdin's projections, In's p orbital along the axis of Vzz holds 0.40 electrons, and the two across it 0.41 each on average. These counts move charge from anions to cations, so they compare only between sites with like neighbours, and to about 0.03 electron. In our tests an imbalance of under 0.2 electron followed the gradient poorly."]}, "run_times": {"this_property": ["r²SCAN single point with electric field gradients (15 atoms, 240 k-points): 24 s on 4 vCPUs (Intel Xeon).", "r²SCAN single point (15 atoms, 240 k-points): 68 s on 4 vCPUs (Intel Xeon).", "Together these used 6.1 vCPU-minutes."]}}